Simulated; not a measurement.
{"series": "added X (3.4 per nm², or 1/2 for each (1×1) cell of the unreconstructed face), on bare Si(100), with buckled dimers (p(2×2))", "what_changes": "the halogen X", "about": "These values are gathered from the members' own records, and the series may have further members that aren't given here. A pair of members is compared in the methods that have both. The methods disagree on it if two put it in opposite orders, each by more than any stated margin, and it's otherwise too close to tell if one is within that margin. Signs are counted likewise. A percentage is null where the mean size is within the margin. Agreement between methods doesn't show that they're right.", "quantities": [{"quantity": "the mean energy of 1/2 X₂(g) → X(surface), in eV", "methods_and_checks": ["r²SCAN+rVV10, on the lowest structures that a search on learned potentials and DFT's relaxations found. A mean or a change counts from the starting surface. RPBE, rev-vdW-DF2 and HSE06 are single points on the r²SCAN+rVV10 structures and lattice, and of those only rev-vdW-DF2 has dispersion. The cell keeps the untreated lattice, so a modified layer can be strained. Energies have no zero-point, thermal or spin–orbit terms, and none is a barrier. Against measurements, r²SCAN+rVV10 overbound atoms on metals by a mean 12% of their bonds (28% for halogens), where RPBE erred by 5%, and its shifts of levels were off by 38%. Both missed our marks. No binding energy was checked on a semiconductor."], "members": [{"member": "F", "note": "The added atoms lie on the surface, and break none of its back bonds.", "r²SCAN+rVV10": -4.87, "RPBE": -4.38, "rev-vdW-DF2": -4.59, "HSE06": -4.78}, {"member": "Cl", "note": "The added atoms lie on the surface, and break none of its back bonds.", "r²SCAN+rVV10": -2.84, "RPBE": -2.38, "rev-vdW-DF2": -2.61, "HSE06": -2.67}, {"member": "Br", "note": "The added atoms lie on the surface, and break none of its back bonds.", "r²SCAN+rVV10": -2.48, "RPBE": -1.99, "rev-vdW-DF2": -2.26, "HSE06": -2.29}, {"member": "I", "note": "The added atoms lie on the surface, and break none of its back bonds.", "r²SCAN+rVV10": -2.04, "RPBE": -1.52, "rev-vdW-DF2": -1.87, "HSE06": -1.83}], "agreement": {"margin": 0.03, "all methods": {"on_each_member's_sign": {"agree": 4, "disagree": 0}, "on_each_pair's_order": {"agree": 6, "disagree": 0}}, "RPBE against r²SCAN+rVV10": {"on_each_member's_sign": {"agree": 4, "disagree": 0}, "on_each_pair's_order": {"agree": 6, "disagree": 0}, "mean_difference": 0.49, "mean_absolute_difference_as_percent_of_the_mean_size": 16.0, "mean_absolute_difference_in_changes_between_members_as_percent_of_their_mean_size": 2.0}, "rev-vdW-DF2 against r²SCAN+rVV10": {"on_each_member's_sign": {"agree": 4, "disagree": 0}, "on_each_pair's_order": {"agree": 6, "disagree": 0}, "mean_difference": 0.225, "mean_absolute_difference_as_percent_of_the_mean_size": 7.4, "mean_absolute_difference_in_changes_between_members_as_percent_of_their_mean_size": 3.8}, "HSE06 against r²SCAN+rVV10": {"on_each_member's_sign": {"agree": 4, "disagree": 0}, "on_each_pair's_order": {"agree": 6, "disagree": 0}, "mean_difference": 0.165, "mean_absolute_difference_as_percent_of_the_mean_size": 5.4, "mean_absolute_difference_in_changes_between_members_as_percent_of_their_mean_size": 4.3}}}, {"quantity": "the rise of the vacuum level over the slab's inside, in eV", "methods_and_checks": ["r²SCAN+rVV10, on the lowest structures that a search on learned potentials and DFT's relaxations found. A mean or a change counts from the starting surface. RPBE, rev-vdW-DF2 and HSE06 are single points on the r²SCAN+rVV10 structures and lattice, and of those only rev-vdW-DF2 has dispersion. The cell keeps the untreated lattice, so a modified layer can be strained. Energies have no zero-point, thermal or spin–orbit terms, and none is a barrier. Against measurements, r²SCAN+rVV10 overbound atoms on metals by a mean 12% of their bonds (28% for halogens), where RPBE erred by 5%, and its shifts of levels were off by 38%. Both missed our marks. No binding energy was checked on a semiconductor."], "members": [{"member": "F", "r²SCAN+rVV10": 0.59, "RPBE": 0.59, "rev-vdW-DF2": 0.62, "HSE06": 0.66}, {"member": "Cl", "r²SCAN+rVV10": 0.42, "RPBE": 0.44, "rev-vdW-DF2": 0.45, "HSE06": 0.48}, {"member": "Br", "r²SCAN+rVV10": 0.31, "RPBE": 0.31, "rev-vdW-DF2": 0.32, "HSE06": 0.37}, {"member": "I", "r²SCAN+rVV10": 0.14, "RPBE": 0.14, "rev-vdW-DF2": 0.15, "HSE06": 0.19}], "agreement": {"margin": 0.03, "all methods": {"on_each_member's_sign": {"agree": 4, "disagree": 0}, "on_each_pair's_order": {"agree": 6, "disagree": 0}}, "RPBE against r²SCAN+rVV10": {"on_each_member's_sign": {"agree": 4, "disagree": 0}, "on_each_pair's_order": {"agree": 6, "disagree": 0}, "mean_difference": 0.005, "mean_absolute_difference_as_percent_of_the_mean_size": 1.4, "mean_absolute_difference_in_changes_between_members_as_percent_of_their_mean_size": 4.1}, "rev-vdW-DF2 against r²SCAN+rVV10": {"on_each_member's_sign": {"agree": 4, "disagree": 0}, "on_each_pair's_order": {"agree": 6, "disagree": 0}, "mean_difference": 0.02, "mean_absolute_difference_as_percent_of_the_mean_size": 5.5, "mean_absolute_difference_in_changes_between_members_as_percent_of_their_mean_size": 5.5}, "HSE06 against r²SCAN+rVV10": {"on_each_member's_sign": {"agree": 4, "disagree": 0}, "on_each_pair's_order": {"agree": 6, "disagree": 0}, "mean_difference": 0.06, "mean_absolute_difference_as_percent_of_the_mean_size": 16.4, "mean_absolute_difference_in_changes_between_members_as_percent_of_their_mean_size": 4.1}}}, {"quantity": "the energy to take off SiX(g), in eV", "methods_and_checks": ["r²SCAN+rVV10. Each value is one local removal from the lowest structure that a search found, with ligands from within 5 Å. What stays behind was only relaxed, so a value is an upper bound, and can jump by several eV between members with the atom that was within reach and how well its hole heals. All the methods share those structures, so their agreement doesn't make such a jump a trend in etching. None has been checked against a measurement. RPBE, rev-vdW-DF2 and HSE06 are single points on the r²SCAN+rVV10 structures and lattice, and of those only rev-vdW-DF2 has dispersion. The cell keeps the untreated lattice, so a modified layer can be strained. Energies have no zero-point, thermal or spin–orbit terms, and none is a barrier."], "members": [{"member": "F", "note": "Bonds cut: 3 Si–Si and 1 Si–F. It had none of its 1 ligand, and took 1 from other atoms.", "r²SCAN+rVV10": 5.82, "RPBE": 4.96, "rev-vdW-DF2": 5.3, "HSE06": 5.71}, {"member": "Cl", "note": "Bonds cut: 3 Si–Si and 1 Si–Cl. It had none of its 1 ligand, and took 1 from other atoms.", "r²SCAN+rVV10": 5.94, "RPBE": 4.96, "rev-vdW-DF2": 5.47, "HSE06": 5.74}, {"member": "Br", "note": "Bonds cut: 3 Si–Si and 1 Si–Br. It had none of its 1 ligand, and took 1 from other atoms.", "r²SCAN+rVV10": 5.97, "RPBE": 4.91, "rev-vdW-DF2": 5.5, "HSE06": 5.74}, {"member": "I", "note": "Bonds cut: 3 Si–Si. It had 1 of its 1 ligand already.", "r²SCAN+rVV10": 5.95, "RPBE": 4.8, "rev-vdW-DF2": 5.4, "HSE06": 5.75}], "agreement": {"margin": 0.03, "all methods": {"on_each_member's_sign": {"agree": 4, "disagree": 0}, "on_each_pair's_order": {"agree": 0, "disagree": 2, "too_close_to_tell": 4}}, "RPBE against r²SCAN+rVV10": {"on_each_member's_sign": {"agree": 4, "disagree": 0}, "on_each_pair's_order": {"agree": 0, "disagree": 2, "too_close_to_tell": 4}, "mean_difference": -1.01, "mean_absolute_difference_as_percent_of_the_mean_size": 17.1, "mean_absolute_difference_in_changes_between_members_as_percent_of_their_mean_size": 206.5}, "rev-vdW-DF2 against r²SCAN+rVV10": {"on_each_member's_sign": {"agree": 4, "disagree": 0}, "on_each_pair's_order": {"agree": 3, "disagree": 0, "too_close_to_tell": 3}, "mean_difference": -0.503, "mean_absolute_difference_as_percent_of_the_mean_size": 8.5, "mean_absolute_difference_in_changes_between_members_as_percent_of_their_mean_size": 63.0}, "HSE06 against r²SCAN+rVV10": {"on_each_member's_sign": {"agree": 4, "disagree": 0}, "on_each_pair's_order": {"agree": 1, "disagree": 0, "too_close_to_tell": 5}, "mean_difference": -0.185, "mean_absolute_difference_as_percent_of_the_mean_size": 3.1, "mean_absolute_difference_in_changes_between_members_as_percent_of_their_mean_size": 78.3}}}, {"quantity": "the energy to take off SiX₂(g), in eV", "methods_and_checks": ["r²SCAN+rVV10. Each value is one local removal from the lowest structure that a search found, with ligands from within 5 Å. What stays behind was only relaxed, so a value is an upper bound, and can jump by several eV between members with the atom that was within reach and how well its hole heals. All the methods share those structures, so their agreement doesn't make such a jump a trend in etching. None has been checked against a measurement. RPBE, rev-vdW-DF2 and HSE06 are single points on the r²SCAN+rVV10 structures and lattice, and of those only rev-vdW-DF2 has dispersion. The cell keeps the untreated lattice, so a modified layer can be strained. Energies have no zero-point, thermal or spin–orbit terms, and none is a barrier."], "members": [{"member": "F", "note": "Bonds cut: 3 Si–Si and 1 Si–F. It had 1 of its 2 ligands, and took 1 from other atoms.", "r²SCAN+rVV10": 4.81, "RPBE": 3.75, "rev-vdW-DF2": 4.08, "HSE06": 4.66}, {"member": "Cl", "note": "Bonds cut: 3 Si–Si and 1 Si–Cl. It had 1 of its 2 ligands, and took 1 from other atoms.", "r²SCAN+rVV10": 5.44, "RPBE": 4.14, "rev-vdW-DF2": 4.75, "HSE06": 5.16}, {"member": "Br", "note": "Bonds cut: 3 Si–Si and 1 Si–Br. It had 1 of its 2 ligands, and took 1 from other atoms.", "r²SCAN+rVV10": 5.56, "RPBE": 4.13, "rev-vdW-DF2": 4.87, "HSE06": 5.22}, {"member": "I", "note": "Bonds cut: 3 Si–Si and 1 Si–I. It had 1 of its 2 ligands, and took 1 from other atoms.", "r²SCAN+rVV10": 5.77, "RPBE": 4.13, "rev-vdW-DF2": 5.08, "HSE06": 5.33}], "agreement": {"margin": 0.03, "all methods": {"on_each_member's_sign": {"agree": 4, "disagree": 0}, "on_each_pair's_order": {"agree": 3, "disagree": 0, "too_close_to_tell": 3}}, "RPBE against r²SCAN+rVV10": {"on_each_member's_sign": {"agree": 4, "disagree": 0}, "on_each_pair's_order": {"agree": 3, "disagree": 0, "too_close_to_tell": 3}, "mean_difference": -1.36, "mean_absolute_difference_as_percent_of_the_mean_size": 25.2, "mean_absolute_difference_in_changes_between_members_as_percent_of_their_mean_size": 62.3}, "rev-vdW-DF2 against r²SCAN+rVV10": {"on_each_member's_sign": {"agree": 4, "disagree": 0}, "on_each_pair's_order": {"agree": 6, "disagree": 0}, "mean_difference": -0.7, "mean_absolute_difference_as_percent_of_the_mean_size": 13.0, "mean_absolute_difference_in_changes_between_members_as_percent_of_their_mean_size": 4.0}, "HSE06 against r²SCAN+rVV10": {"on_each_member's_sign": {"agree": 4, "disagree": 0}, "on_each_pair's_order": {"agree": 6, "disagree": 0}, "mean_difference": -0.302, "mean_absolute_difference_as_percent_of_the_mean_size": 5.6, "mean_absolute_difference_in_changes_between_members_as_percent_of_their_mean_size": 31.0}}}]}